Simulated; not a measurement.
{"formula": "TiV5Mo4", "space_group": "P4/mmm", "property": "Bader charges", "method": {"name": "r²SCAN, with Bader's analysis of the density", "program": "our DFT code", "known_error": "In our tests on over 100 crystals, our DFT code's and VASP's mean charges of an element differed by 0.01 e in the median, and by about 0.3 e at most, in perchlorates, where our DFT code's match a calculation with all the electrons."}, "notes": ["Sites are numbered by element in the order of the structure's list, and are given only where an element's atoms differ by 0.05 e or more.", "A Bader charge is not an oxidation state: in a salt it's usually smaller, and in an alloy it also counts how the atoms share the space.", "Our own script averages the atoms' charges, and gives any maximum of the density on a bond between two like atoms of a non-metal or metalloid to those atoms.", "Electrons between the atoms, as in an electride, count as an atom's unless the density has a maximum there.", "The remaining notes are on the crystal's structure and ground state.", "r²SCAN can give a metal moments that are too large, or that the real one lacks, and can choose the wrong order."], "caution": "The crystal's structure or ground state is in some doubt; see the notes after the results.", "structure": {"cell": {"a": 3.068, "c": 15.436}, "sites": [["Ti", "1a", 0, 0, 0], ["V", "1d", 0.5, 0.5, 0.5], ["V", "2h", 0.5, 0.5, 0.1088], ["V", "2h", 0.5, 0.5, 0.303], ["Mo", "2g", 0, 0, 0.2023], ["Mo", "2g", 0, 0, 0.4013]], "relaxed_in": "r²SCAN", "starting_structure": "a calculated one from the Alexandria database"}, "values": {"mean_charges_e": {"Ti": 0.76, "V": 0.42, "Mo": -0.72}, "charges_of_unlike_sites_e": {"V1": 0.65, "V2": 0.09, "V3": 0.64, "Mo1": -0.78, "Mo2": -0.65}, "mean_basin_volumes_Å3": {"Ti": 12.6, "V": 12.0, "Mo": 18.2}}, "ground_state": {"method": "r²SCAN", "program": "our DFT code", "energy_above_hull_meV_per_atom": 33, "magnetic_order": "ferromagnetic", "kind_of_order_is_decided_in_this_method": false}, "notes_on_the_results": {"notes": ["The remaining notes are on the crystal's structure and ground state.", "The magnetic order is undecided, since the lowest states are too close to rank with confidence."]}, "run_times": {"this_property": ["Our DFT code, r²SCAN single point with Bader charges (10 atoms, 576 k-points, spin-polarised): 96 s on 4 vCPUs (AMD EPYC)."]}}